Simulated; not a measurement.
{"title": "On bare bixbyite Y₂O₃(111), one Y atom takes 3 Cl and then 1 NH₃", "sort": "ligand addition", "process": "A model of a step in thermal atomic layer etching. Materials and reagents are varied systematically, so this pair needn't be a known or workable etch.", "surface": "bare bixbyite Y₂O₃(111). The reacting atom is one of the top Y atoms, chosen for its low coordination. It starts with 5 O as neighbours.", "notation": "Each energy is that of its equation's right side less the left, so it's negative where energy is released. What isn't in square brackets is a gas.", "series": [{"series": "On oxides, a metal atom takes 3 Cl and then 1 NH₃", "what_changes": "the surface", "here": "bare bixbyite Y₂O₃(111)"}, {"series": "On the (111) face of a bixbyite oxide, a metal atom takes 3 Cl and then 1 NH₃", "what_changes": "the compound", "here": "Y₂O₃"}, {"series": "On bare bixbyite Y₂O₃(111), one Y atom takes 3 Cl and then 1 of a neutral base", "what_changes": "the ligand", "here": "NH₃"}, {"series": "On bare bixbyite Y₂O₃(111), one Y atom takes 3 Cl and then one NH₃ after another", "what_changes": "their number", "here": 1}], "method": {"slab": "The slab was cut from the bulk crystal, with 3 trilayers, of which the lowest is held. Its back is bare and relaxed. For this record DFT relaxed all but the 40 held atoms of the slab's 120 (Y₄₈O₇₂), in a periodic cell of 14.97 by 14.97 Å at 120° (1.94 nm²) that is 27.5 Å high.", "dft": "Plane-wave PAW DFT in our DFT code, with a cutoff of 570 eV (around which the plane waves fade out), the Γ point alone, Gaussian smearing of 0.02 eV and a dipole correction. Each gas is one molecule in a box, at the same cutoff. Structures were converged on r²SCAN+rVV10's own forces, to 0.03 eV/Å unless a doubt says otherwise, by our optimiser, in which a learned potential only chooses the next point. Each energy is then a single point with a search for lower electronic states, magnetic ones included. The values in HSE06-D3(BJ), rev-vdW-DF2, RPBE and ωB97M-V are such single points on r²SCAN+rVV10's structures, and not those methods' own minima or saddles. RPBE has no dispersion term, so can put a state that dispersion binds, as it does a large adsorbed molecule, far too high.", "search": "Each changed surface was searched with the potential PET-MAD-S 1.6, learned from r²SCAN without spin, with D3(BJ) added, in 480 to 816 relaxations from random starts, short hot dynamics, ligands placed anew, hops of anions and hops of protons. Only forms in which every ligand is whole and bonded to the reacting atom, and no other metal atom has moved by over 1.6 Å, were counted. Those counts include a deeper search, from new starts and with more moves of anions, for the surface with 3 Cl on its Y atom and 3 H on its O atoms, the surface with 3 Cl and 1 NH₃ on its Y atom and 3 H on its O atoms and the surface without its Y atom and with 3 H in its place. Some of its starts had the Cl and OH where other ligands' searches had put them. The vacancy was also searched without the limit on moves, which gained 0.1 eV at most. Molecules' shapes and spins were searched with the learned potential OrbMol-v2. DFT relaxed the lowest one or few of each, and its own lowest is given. A lower form may exist.", "crystal": "The bulk crystal is Y₂O₃ in the space group Ia-3, relaxed in r²SCAN+rVV10, with a 3×3×3 mesh of k-points."}, "known_errors": ["This sort of step hasn't been checked against measurements on surfaces.", "A search with twice the effort and another seed led DFT to a form of one of the changed surfaces over 0.1 eV lower in 11 of 46 repeated cases (by up to 1.33 eV). Those repeats were made without any deeper search. On halides, slabs with 1.5 to 2.1 times the atoms changed 12 cases' energies by 0.076 eV on average (2.1% of their mean size), and by at most 0.22. VASP, on the same structures and where it found the same total moments, changed 26 cases' energies by 0.035 eV on average (1.3% of their mean size), and by at most 0.18. A finer k-mesh changed 24 cases' energies by 0.007 eV on average (0.2% of their mean size), and by at most 0.08.", "With two or more ligands on the atom, one search alone can miss a far lower form. ", "Molecules and crystals passed our check of the changes between like cases, against measured or tabulated enthalpies, which include the vibrations that these energies lack. r²SCAN+rVV10's mean errors, with their shares of the enthalpies' mean size, were 0.17 eV (5%) for 19 sublimations of halides, 0.10 eV (9%) for 13 gaseous dimers and adducts, 0.31 eV (33%) for 9 gas reactions that each exchange two to four F for Cl (half of it from InF₃ alone) and 0.33 eV (35%) for 4 reactions that form gaseous acetylacetonates. In the first two groups its values mostly lie above the enthalpies. On r²SCAN+rVV10's structures the four shares were 4, 8, 50 and 52% in HSE06-D3(BJ); 11, 10, 39 and 46% in rev-vdW-DF2; 43, 42, 41 and 53% in RPBE; 4, 5, 35 and 24% in ωB97M-V.", "Energies are electronic ones, extrapolated to no smearing, with no zero-point, thermal or entropy terms and no spin–orbit coupling. They hold for this slab and coverage, and the slab's size wasn't varied for this case.", "These are differences between minima. No barrier was calculated, nor any decomposition of the ligands, and each gas is the one written molecule, though some would condense or form larger ones."], "values": [{"quantity": "energy to take up the last ligand", "definition": "[the surface with 3 Cl on its Y atom and 3 H on its O atoms] + NH₃ → [the surface with 3 Cl and 1 NH₃ on its Y atom and 3 H on its O atoms]", "eV": {"r²SCAN+rVV10": -0.32, "HSE06-D3(BJ)": -0.27, "rev-vdW-DF2": -0.35, "RPBE": -0.25, "ωB97M-V": -0.45}, "agreement": "The 4 methods with dispersion agree on the sign, and span 0.18 eV, or 56% of r²SCAN+rVV10's value. RPBE, without dispersion, has the same sign as r²SCAN+rVV10."}, {"quantity": "energy for the atom to leave with its ligands", "definition": "[the surface with 3 Cl and 1 NH₃ on its Y atom and 3 H on its O atoms] → [the surface without its Y atom and with 3 H in its place] + YCl₃(NH₃)", "eV": {"r²SCAN+rVV10": 6.62, "HSE06-D3(BJ)": 6.71, "rev-vdW-DF2": 5.96, "RPBE": 3.92, "ωB97M-V": 7.02}, "agreement": "The 4 methods with dispersion agree on the sign, and span 1.06 eV, or 16% of r²SCAN+rVV10's value. RPBE, without dispersion, has the same sign as r²SCAN+rVV10."}, {"quantity": "energy of the whole removal from this site", "definition": "[the starting surface] + 3 HCl + NH₃ → [the surface without its Y atom and with 3 H in its place] + YCl₃(NH₃)", "eV": {"r²SCAN+rVV10": -1.73, "HSE06-D3(BJ)": -1.69, "rev-vdW-DF2": -1.54, "RPBE": -1.91, "ωB97M-V": -1.59}, "agreement": "The 4 methods with dispersion agree on the sign, and span 0.19 eV, or 11% of r²SCAN+rVV10's value. RPBE, without dispersion, has the same sign as r²SCAN+rVV10."}, {"quantity": "energy of the whole removal from the bulk crystal", "definition": "[one Y atom's share of the bulk crystal] + 3 HCl + NH₃ → YCl₃(NH₃) + 1.5 H₂O", "eV": {"r²SCAN+rVV10": -0.32, "HSE06-D3(BJ)": -0.29, "rev-vdW-DF2": -0.29, "RPBE": -1.03, "ωB97M-V": -0.21}, "agreement": "The 4 methods with dispersion agree on the sign, and span 0.11 eV, or 34% of r²SCAN+rVV10's value. RPBE, without dispersion, has the same sign as r²SCAN+rVV10."}], "notes": ["In the search for the surface with 3 Cl on its Y atom and 3 H on its O atoms, the learned potential met a form 0.67 eV below its own lowest, in which a ligand was no longer bonded to the reacting atom, and which DFT didn't calculate. That form was passed over, so the state may be metastable.", "With 3 Cl, 3 of the surface's own O have changed site. That state's energy includes this, on which the methods can differ much.", "In the search for the surface with 3 Cl and 1 NH₃ on its Y atom and 3 H on its O atoms, the learned potential met a form 1.32 eV below its own lowest, in which a ligand was no longer bonded to the reacting atom, and which DFT didn't calculate. That form was passed over, so the state may be metastable.", "With 3 Cl and 1 NH₃, 1 Cl lies under the surface, and no way there was calculated. So that state's energy isn't that of binding on top.", "With 3 Cl and 1 NH₃, 2 of the surface's own O have changed site. That state's energy includes this, on which the methods can differ much."], "states": {"about": "All of these are r²SCAN+rVV10's, unless a key names another method. An atom's number is its place in the cell, and a bonded neighbour is any atom within about 1.3 times the sum of the covalent radii. A slab's gap and edges are those of the whole thin slab at its k-points, surface states and underside included, so they aren't the material's own. Where a molecule has no bound empty level, its LUMO is a state of its box. The dipole is the whole cell's, and is positive where its positive end is on top. Numbers differ from state to state. Positions are those of the reacting atom, its ligands and their bonded neighbours, or of the atoms around a vacancy, with the vacuum along +z.", "each": [{"state": "the starting surface", "formula": "Y₄₈O₇₂", "bonded_neighbours_Å": {"Y106": "O115 2.18, O80 2.20, O111 2.24, O109 2.24, O88 2.40"}, "bonds_that_tie_it_to_the_surface_Å": {"Y106": [2.18, 2.2, 2.24, 2.24, 2.4]}, "bader_charges_e": {"Y106": 2.19}, "gap_eV": {"r²SCAN+rVV10": 3.51, "HSE06-D3(BJ)": 4.38}, "band_edges_from_the_vacuum_eV": {"r²SCAN+rVV10": {"highest_filled": -5.7, "lowest_empty": -2.19}, "HSE06-D3(BJ)": {"highest_filled": -6.37, "lowest_empty": -1.99}}, "dipole_e_Å": 0.0, "positions_Å": "O80 9.28 3.36 11.06; O88 9.46 0.75 12.39; Y106 9.36 3.00 13.22; O109 7.29 2.23 13.59; O111 9.39 5.20 13.59; O115 11.37 2.33 13.72"}, {"state": "the surface with 3 Cl on its Y atom and 3 H on its O atoms", "formula": "Y₄₈H₃O₇₂Cl₃", "other_starts_relaxed_by_dft_lie_higher_by_eV": [0.62, 0.99, 1.55, 1.57, 1.78, 1.83], "bonded_neighbours_Å": {"Y106": "O109 2.10, O111 2.15, O88 2.21, Cl125 2.77, Cl121 2.79, Cl126 2.86", "H122": "O80 0.96", "H123": "O115 0.96", "H124": "O120 0.96"}, "bonds_that_tie_it_to_the_surface_Å": {"Y106": [2.1, 2.15, 2.21]}, "ligands'_bonds_to_metal_atoms_Å": ["Cl: Cl121–Y98 2.84, Cl121–Y103 2.80, Cl121–Y106 2.79", "Cl: Cl125–Y99 2.79, Cl125–Y106 2.77, Cl125–Y107 2.94", "Cl: Cl126–Y101 2.78, Cl126–Y104 2.82, Cl126–Y106 2.86"], "rise_from_its_starting_place_Å": -0.03, "bader_charges_e": {"Y106": 2.16, "Cl121": -0.8, "Cl125": -0.8, "Cl126": -0.8, "sum over the ligands": -2.4}, "gap_eV": {"r²SCAN+rVV10": 3.58, "HSE06-D3(BJ)": 4.45}, "dipole_e_Å": 0.04}, {"state": "the surface with 3 Cl and 1 NH₃ on its Y atom and 3 H on its O atoms", "formula": "Y₄₈NH₆O₇₂Cl₃", "other_starts_relaxed_by_dft_lie_higher_by_eV": [0.13, 0.15, 0.94, 1.12, 2.64, 2.74, 2.91, 2.92], "bonded_neighbours_Å": {"Y106": "O115 2.15, O111 2.19, O88 2.28, N127 2.50, Cl125 2.71, Cl123 2.95, Cl124 3.03", "H121": "O80 0.96", "H122": "O109 0.96", "H126": "O119 0.96"}, "bonds_that_tie_it_to_the_surface_Å": {"Y106": [2.15, 2.19, 2.28]}, "ligands'_bonds_to_metal_atoms_Å": ["Cl: Cl123–Y101 2.97, Cl123–Y104 2.80, Cl123–Y106 2.95", "Cl: Cl124–Y99 2.86, Cl124–Y103 2.94, Cl124–Y106 3.03", "Cl: Cl125–Y53 2.74, Cl125–Y60 2.74, Cl125–Y68 3.14, Cl125–Y106 2.71", "NH₃: N127–Y106 2.50"], "rise_from_its_starting_place_Å": 0.81, "bader_charges_e": {"Y106": 2.19, "Cl123": -0.81, "Cl124": -0.82, "Cl125": -0.82, "N127": -1.14, "sum over the ligands": -2.4}, "gap_eV": {"r²SCAN+rVV10": 3.57, "HSE06-D3(BJ)": 4.42}, "band_edges_from_the_vacuum_eV": {"r²SCAN+rVV10": {"highest_filled": -5.42, "lowest_empty": -1.85}, "HSE06-D3(BJ)": {"highest_filled": -6.1, "lowest_empty": -1.68}}, "dipole_e_Å": 0.27, "positions_Å": "Y53 11.15 4.28 9.75; Y60 7.34 4.38 9.90; Y68 9.10 1.09 10.26; O80 11.22 8.77 14.34; O88 9.51 0.84 12.39; Y99 7.40 -0.11 13.10; Y101 11.41 6.69 13.12; Y103 11.57 0.05 13.25; Y104 7.51 6.64 13.20; Y106 9.35 2.42 14.03; O109 16.77 5.21 14.36; O111 7.21 2.06 13.71; O115 11.49 2.17 13.98; O119 14.91 2.03 14.26; H121 11.32 8.81 15.30; H122 16.69 5.32 15.31; Cl123 9.39 5.27 14.76; Cl124 9.37 -0.41 15.14; Cl125 9.31 3.85 11.74; H126 14.69 1.95 15.19; N127 9.35 2.48 16.54; H128 10.31 2.27 16.80; H129 8.77 1.75 16.93; H130 9.10 3.36 16.96"}, {"state": "NH₃", "formula": "NH₃", "bader_charges_e": {"N1": -1.05}}, {"state": "the surface without its Y atom and with 3 H in its place", "formula": "Y₄₇H₃O₇₂", "other_starts_relaxed_by_dft_lie_higher_by_eV": [0.07, 0.17], "bonded_neighbours_Å": {"H120": "O108 0.97", "H121": "O110 0.96", "H122": "O114 0.96", "O80": "Y60 2.18, Y53 2.19, Y68 2.25", "O108": "H120 0.97, Y106 2.28, Y99 2.29", "O88": "Y99 2.20, Y68 2.22, Y103 2.22", "O114": "H122 0.96, Y103 2.25, Y98 2.29", "O110": "H121 0.96, Y104 2.28, Y101 2.30"}, "gap_eV": {"r²SCAN+rVV10": 3.47, "HSE06-D3(BJ)": 4.33}, "dipole_e_Å": 0.17, "positions_Å": "O80 9.27 3.40 10.96; O88 9.50 0.53 12.39; O108 7.21 2.18 13.59; O110 9.44 5.61 14.13; O114 11.70 2.14 14.16; H120 8.04 2.54 13.25; H121 9.41 4.77 14.59; H122 11.26 2.61 14.87"}, {"state": "YCl₃(NH₃)", "formula": "YNH₃Cl₃", "bonded_neighbours_Å": {"Y1": "N5 2.42, Cl3 2.47, Cl2 2.47, Cl4 2.47"}, "bader_charges_e": {"Y1": 2.14, "Cl2": -0.74, "Cl3": -0.74, "Cl4": -0.74, "N5": -1.16}, "homo_lumo_gap_eV": {"r²SCAN+rVV10": 6.02, "HSE06-D3(BJ)": 6.52}, "positions_Å": "Y1 8.07 8.49 8.66; Cl2 8.65 6.47 9.97; Cl3 8.94 10.67 9.40; Cl4 6.19 8.40 7.07; N5 9.80 8.13 7.00; H6 10.32 7.28 7.18; H7 10.47 8.89 6.98; H8 9.41 8.05 6.06"}, {"state": "HCl", "formula": "HCl", "bonded_neighbours_Å": {"H1": "Cl2 1.28"}, "bader_charges_e": {"H1": 0.29, "Cl2": -0.29}}, {"state": "H₂O", "formula": "H₂O", "bonded_neighbours_Å": {"H1": "O2 0.96"}, "bader_charges_e": {"H1": 0.57, "O2": -1.14}}]}, "run_times": ["r²SCAN+rVV10 relaxation in our DFT code, with the learned potential PET-MAD choosing the steps, 24 runs (120 to 130 atoms): 65 to 313 s each on 16 vCPUs (AMD EPYC, AMD EPYC 9755, Intel Xeon, Intel Xeon 6975P-C).", "r²SCAN+rVV10 single point in our DFT code, with a search for lower electronic states, 24 runs (120 to 130 atoms): 114 to 553 s each on 16 vCPUs (AMD EPYC, Intel Xeon).", "search for low forms with the learned potential PET-MAD and D3(BJ), 21 runs (122 to 150 atoms): 953 to 5,268 s each on 16 vCPUs (AMD EPYC, Intel Xeon).", "search for low forms with the learned potential PET-MAD and D3(BJ) (120 atoms): 2,345 s on 32 vCPUs (AMD EPYC).", "rev-vdW-DF2 single point in our DFT code, with a search for lower electronic states, 5 runs (120 to 130 atoms): 70 to 126 s each on 16 vCPUs (AMD EPYC, Intel Xeon 6975P-C).", "RPBE single point in our DFT code, with a search for lower electronic states, 5 runs (120 to 130 atoms): 60 to 254 s each on 16 vCPUs (AMD EPYC, Intel Xeon, Intel Xeon Platinum 8488C).", "HSE06-D3(BJ) single point in our DFT code, with a search for lower electronic states, 3 runs (120 to 122 atoms): 18 to 21 s each on one H200.", "ωB97M-V single point in our DFT code, with a search for lower electronic states, 2 runs (120 to 122 atoms): 44 to 51 s each on one H200.", "HSE06-D3(BJ) single point in our DFT code, with a search for lower electronic states, 2 runs (126 to 130 atoms): 24 s each on one H100.", "ωB97M-V single point in our DFT code, with a search for lower electronic states, 3 runs (122 to 130 atoms): 58 to 79 s each on one H100.", "search for a molecule's low forms with the learned potential OrbMol-v2, 4 runs (2 to 8 atoms): 8 to 17 s each on 8 vCPUs (AMD EPYC).", "r²SCAN+rVV10 relaxation of a molecule in our DFT code, with the learned potential OrbMol-v2 choosing the steps, 4 runs (2 to 8 atoms): 13 to 62 s each on 16 vCPUs (AMD EPYC, Intel Xeon).", "r²SCAN+rVV10 single point of a molecule in our DFT code, with a search for lower electronic states, 4 runs (2 to 8 atoms): 32 to 169 s each on 8 vCPUs (AMD EPYC, Intel Xeon).", "rev-vdW-DF2 single point of a molecule in our DFT code, with a search for lower electronic states, 4 runs (2 to 8 atoms): 18 to 104 s each on 8 vCPUs (AMD EPYC, Intel Xeon).", "RPBE single point of a molecule in our DFT code, with a search for lower electronic states, 4 runs (2 to 8 atoms): 9 to 50 s each on 8 vCPUs (AMD EPYC, Intel Xeon).", "HSE06-D3(BJ) single point of a molecule in our DFT code, with a search for lower electronic states, 3 runs (2 to 4 atoms): 17 to 23 s each on 8 vCPUs (AMD EPYC).", "ωB97M-V single point of a molecule in our DFT code, with a search for lower electronic states, 3 runs (2 to 4 atoms): 60 to 68 s each on 8 vCPUs (AMD EPYC).", "HSE06-D3(BJ) single point of a molecule in our DFT code, with a search for lower electronic states (8 atoms): 88 s on 16 vCPUs (Intel Xeon).", "ωB97M-V single point of a molecule in our DFT code, with a search for lower electronic states (8 atoms): 148 s on 16 vCPUs (AMD EPYC).", "r²SCAN+rVV10 single point of the bulk crystal in our DFT code, with a search for lower electronic states (40 atoms): 28 s on 16 vCPUs (AMD EPYC).", "rev-vdW-DF2 single point of the bulk crystal in our DFT code, with a search for lower electronic states (40 atoms): 12 s on 16 vCPUs (AMD EPYC).", "RPBE single point of the bulk crystal in our DFT code, with a search for lower electronic states (40 atoms): 16 s on 16 vCPUs (AMD EPYC).", "HSE06-D3(BJ) single point of the bulk crystal in our DFT code, with a search for lower electronic states (40 atoms): 26 s on one H200.", "ωB97M-V single point of the bulk crystal in our DFT code, with a search for lower electronic states (40 atoms): 66 s on one H200."]}